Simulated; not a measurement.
{"material": "amorphous In₀.₈Nb₀.₂O₁.₇ on 4H-SiC", "family": "amorphous insulators on GaN and silicon carbide", "design": {"channel": "4H-SiC", "host": "In", "guest": "Nb", "share": 0.2, "nitrogen": 0}, "what": "one periodic stack of amorphous In₀.₈Nb₀.₂O₁.₇ and 4H-SiC(0001), with two interfaces", "formula": "In32Nb8C120H24O80Si120", "method": "Quenched from the melt with the learned potential PET-MAD, and partly relaxed in r²SCAN with the channel's inner planes held. The barriers use this stack's line-up, HSE06 edges for the channel, and dielectric-dependent PBE0 edges for the vibrating glass. The channel is two mirrored halves, whose backs are capped with hydrogen and face each other across a gap.", "check_against_measurements": {"summary": "Barriers for holes were compared with 18 photoemission values from three groups, mostly of simple oxides on GaN. A change of insulator within one group's values was 0.63 eV off, against 1.03 eV for predicting no change, but among the metal oxides alone it was hardly better than predicting no change. Barriers for electrons failed the same check (1.6 eV off, no better than no change), and oxynitrides, the interface's own dipole and the other properties are unchecked.", "properties": {"barrier for holes": {"bar": "missed, with an error in a change of 0.63 eV, where 0.5 was allowed and predicting no change gives 1.03", "least_change_taken_as_resolved": "0.65 eV"}}, "failed": {"barrier for electrons": "an error in a change of 1.63 eV, against a bar of 0.50 and 1.60 for predicting no change"}}, "known_limit": "Against 12 measured cases on GaN and SiC, ten of this method's conduction edges were within about 0.8 eV, as often high as low. MgO's was about 3 eV too low, and that of an oxide of Al and Ti 1.5 eV too high. So a change in the barrier for electrons between insulators was no better than predicting none.", "caveats": ["By our own rule, a cell is partly crystallised if its cations' strongest Bragg peak is over half a perfect crystal's. Glassy ones have 0.15 to 0.4 of it, and some lie between.", "The hybrid's gaps of these glasses can miss those of real films by about 2 eV either way. Silica's is 9.9 eV against a measured 8.9 (Afanas'ev and Stesmans, 2000), and MgO's barriers on GaN are 2.3 eV for holes and 0.1 for electrons, against a measured 1.2 and 2.8 (Supardan and colleagues, 2019)."], "quench_ps": 13.8, "partly_crystallised": false, "strongest_bragg_peak_of_the_cations": 0.258, "barriers_ev": {"electrons": -2.086, "holes": 2.448}, "r2scan_gap_at_one_k_point_ev": 1.038, "largest_force_left_ev_angstrom": 0.068, "structure_from_learned_potential": {"lattice_angstrom": [[9.228, 5.328, 0.0], [-9.228, 5.328, 0.0], [0.0, 0.0, 46.14]], "sites_fractional": [["Si", 0.0021, 0.5067, 0.5946], ["Si", 0.1701, 0.8422, 0.5961], ["Si", 0.0002, 0.004, 0.593], ["Si", 0.1667, 0.3361, 0.5932], ["Si", 0.338, 0.6716, 0.5943], ["Si", 0.3371, 0.1738, 0.5937], ["Si", 0.5048, 0.5044, 0.5936], ["Si", 0.6678, 0.8391, 0.5945], ["Si", 0.5016, 0.0018, 0.5942], ["Si", 0.6661, 0.3329, 0.594], ["Si", 0.8351, 0.6693, 0.5934], ["Si", 0.8373, 0.1745, 0.5941], ["C", 0.1705, 0.6743, 0.5817], ["C", 0.3356, 0.0047, 0.581], ["C", 0.1682, 0.1697, 0.58], ["C", 0.3357, 0.5034, 0.5805], ["C", 0.5021, 0.8367, 0.5799], ["C", 0.5024, 0.3373, 0.5795], ["C", 0.67, 0.6728, 0.5805], ["C", 0.8341, 0.0049, 0.5802], ["C", 0.6677, 0.1677, 0.5804], ["C", 0.8336, 0.5022, 0.5804], ["C", 0.0023, 0.8364, 0.5807], ["C", 0.0023, 0.3399, 0.58], ["Si", 0.1674, 0.6683, 0.5402], ["Si", 0.3335, 0.0005, 0.5399], ["Si", 0.167, 0.1672, 0.5394], ["Si", 0.3336, 0.5006, 0.5396], ["Si", 0.5004, 0.8339, 0.5394], ["Si", 0.5003, 0.3339, 0.5393], ["Si", 0.6672, 0.6678, 0.5396], ["Si", 0.833, 0.0008, 0.5395], ["Si", 0.6667, 0.1666, 0.5396], ["Si", 0.8331, 0.5001, 0.5396], ["Si", 0.0007, 0.8335, 0.5397], ["Si", 0.0002, 0.3345, 0.5395], ["C", 0.1667, 0.5, 0.5258], ["C", 0.3333, 0.8333, 0.5258], ["C", 0.1667, 1.0, 0.5258], ["C", 0.3333, 0.3333, 0.5258], ["C", 0.5, 0.6667, 0.5258], ["C", 0.5, 0.1667, 0.5258], ["C", 0.6667, 0.5, 0.5258], ["C", 0.8333, 0.8333, 0.5258], ["C", 0.6667, 1.0, 0.5258], ["C", 0.8333, 0.3333, 0.5258], ["C", 0.0, 0.6667, 0.5258], ["C", 0.0, 0.1667, 0.5258], ["Si", 0.1667, 0.5, 0.4848], ["Si", 0.3333, 0.8333, 0.4848], ["Si", 0.1667, 1.0, 0.4848], ["Si", 0.3333, 0.3333, 0.4848], ["Si", 0.5, 0.6667, 0.4848], ["Si", 0.5, 0.1667, 0.4848], ["Si", 0.6667, 0.5, 0.4848], ["Si", 0.8333, 0.8333, 0.4848], ["Si", 0.6667, 1.0, 0.4848], ["Si", 0.8333, 0.3333, 0.4848], ["Si", 0.0, 0.6667, 0.4848], ["Si", 0.0, 0.1667, 0.4848], ["C", 0.1667, 0.6667, 0.4711], ["C", 0.3333, 0.0, 0.4711], ["C", 0.1667, 0.1667, 0.4711], ["C", 0.3333, 0.5, 0.4711], ["C", 0.5, 0.8333, 0.4711], ["C", 0.5, 0.3333, 0.4711], ["C", 0.6667, 0.6667, 0.4711], ["C", 0.8333, 0.0, 0.4711], ["C", 0.6667, 0.1667, 0.4711], ["C", 0.8333, 0.5, 0.4711], ["C", 0.0, 0.8333, 0.4711], ["C", 0.0, 0.3333, 0.4711], ["Si", 0.1667, 0.6667, 0.4302], ["Si", 0.3333, 0.0, 0.4302], ["Si", 0.1667, 0.1667, 0.4302], ["Si", 0.3333, 0.5, 0.4302], ["Si", 0.5, 0.8333, 0.4302], ["Si", 0.5, 0.3333, 0.4302], ["Si", 0.6667, 0.6667, 0.4302], ["Si", 0.8333, 0.0, 0.4302], ["Si", 0.6667, 0.1667, 0.4302], ["Si", 0.8333, 0.5, 0.4302], ["Si", 0.0, 0.8333, 0.4302], ["Si", 0.0, 0.3333, 0.4302], ["C", 1.0, 0.5, 0.4167], ["C", 0.1667, 0.8333, 0.4167], ["C", 0.0, 0.0, 0.4167], ["C", 0.1667, 0.3333, 0.4167], ["C", 0.3333, 0.6667, 0.4167], ["C", 0.3333, 0.1667, 0.4167], ["C", 0.5, 0.5, 0.4167], ["C", 0.6667, 0.8333, 0.4167], ["C", 0.5, 1.0, 0.4167], ["C", 0.6667, 0.3333, 0.4167], ["C", 0.8333, 0.6667, 0.4167], ["C", 0.8333, 0.1667, 0.4167], ["Si", 1.0, 0.5, 0.3757], ["Si", 0.1667, 0.8333, 0.3757], ["Si", 0.0, 0.0, 0.3757], ["Si", 0.1667, 0.3333, 0.3757], ["Si", 0.3333, 0.6667, 0.3757], ["Si", 0.3333, 0.1667, 0.3757], ["Si", 0.5, 0.5, 0.3757], ["Si", 0.6667, 0.8333, 0.3757], ["Si", 0.5, 1.0, 0.3757], ["Si", 0.6667, 0.3333, 0.3757], ["Si", 0.8333, 0.6667, 0.3757], ["Si", 0.8333, 0.1667, 0.3757], ["C", 0.1667, 0.6667, 0.362], ["C", 0.3333, 0.0, 0.362], ["C", 0.1667, 0.1667, 0.362], ["C", 0.3333, 0.5, 0.362], ["C", 0.5, 0.8333, 0.362], ["C", 0.5, 0.3333, 0.362], ["C", 0.6667, 0.6667, 0.362], ["C", 0.8333, 0.0, 0.362], ["C", 0.6667, 0.1667, 0.362], ["C", 0.8333, 0.5, 0.362], ["C", 0.0, 0.8333, 0.362], ["C", 0.0, 0.3333, 0.362], ["H", 0.1667, 0.6667, 0.3388], ["H", 0.3333, 0.0, 0.3388], ["H", 0.1667, 0.1667, 0.3388], ["H", 0.3333, 0.5, 0.3388], ["H", 0.5, 0.8333, 0.3388], ["H", 0.5, 0.3333, 0.3388], ["H", 0.6667, 0.6667, 0.3388], ["H", 0.8333, 0.0, 0.3388], ["H", 0.6667, 0.1667, 0.3388], ["H", 0.8333, 0.5, 0.3388], ["H", 0.0, 0.8333, 0.3388], ["H", 0.0, 0.3333, 0.3388], ["Si", 0.9959, 0.4973, 0.0], ["Si", 0.1663, 0.831, 0.0005], ["Si", 0.9997, 0.9982, 0.9987], ["Si", 0.1621, 0.3311, 0.0005], ["Si", 0.3314, 0.664, 0.9997], ["Si", 0.3345, 0.1641, 0.9997], ["Si", 0.4949, 0.4946, 0.9998], ["Si", 0.6656, 0.8285, 0.9995], ["Si", 0.502, 0.0005, 0.0], ["Si", 0.665, 0.3304, 0.001], ["Si", 0.8285, 0.6611, 0.9996], ["Si", 0.8347, 0.1656, 0.9998], ["C", 0.1659, 0.6648, 0.0136], ["C", 0.334, 0.9983, 0.0135], ["C", 0.167, 0.1651, 0.0129], ["C", 0.3305, 0.4981, 0.0137], ["C", 0.4993, 0.8319, 0.013], ["C", 0.498, 0.3307, 0.014], ["C", 0.6625, 0.6621, 0.0134], ["C", 0.8323, 0.9964, 0.0131], ["C", 0.6667, 0.1646, 0.014], ["C", 0.8303, 0.4972, 0.014], ["C", 0.9984, 0.8305, 0.0132], ["C", 0.9982, 0.332, 0.0142], ["Si", 0.1666, 0.6662, 0.0544], ["Si", 0.3336, 0.9999, 0.0545], ["Si", 0.1667, 0.1663, 0.0541], ["Si", 0.3328, 0.4999, 0.0544], ["Si", 0.4999, 0.8332, 0.0542], ["Si", 0.4995, 0.3331, 0.0546], ["Si", 0.6659, 0.6659, 0.0542], ["Si", 0.8332, 0.9992, 0.0541], ["Si", 0.6668, 0.1662, 0.0546], ["Si", 0.8328, 0.4996, 0.0545], ["Si", 0.9995, 0.8329, 0.0541], ["Si", 0.9996, 0.3331, 0.0546], ["C", 0.1667, 0.5, 0.0681], ["C", 0.3333, 0.8333, 0.0681], ["C", 0.1667, 1.0, 0.0681], ["C", 0.3333, 0.3333, 0.0681], ["C", 0.5, 0.6667, 0.0681], ["C", 0.5, 0.1667, 0.0681], ["C", 0.6667, 0.5, 0.0681], ["C", 0.8333, 0.8333, 0.0681], ["C", 0.6667, 1.0, 0.0681], ["C", 0.8333, 0.3333, 0.0681], ["C", 0.0, 0.6667, 0.0681], ["C", 0.0, 0.1667, 0.0681], ["Si", 0.1667, 0.5, 0.1091], ["Si", 0.3333, 0.8333, 0.1091], ["Si", 0.1667, 1.0, 0.1091], ["Si", 0.3333, 0.3333, 0.1091], ["Si", 0.5, 0.6667, 0.1091], ["Si", 0.5, 0.1667, 0.1091], ["Si", 0.6667, 0.5, 0.1091], ["Si", 0.8333, 0.8333, 0.1091], ["Si", 0.6667, 1.0, 0.1091], ["Si", 0.8333, 0.3333, 0.1091], ["Si", 0.0, 0.6667, 0.1091], ["Si", 0.0, 0.1667, 0.1091], ["C", 0.1667, 0.6667, 0.1228], ["C", 0.3333, 0.0, 0.1228], ["C", 0.1667, 0.1667, 0.1228], ["C", 0.3333, 0.5, 0.1228], ["C", 0.5, 0.8333, 0.1228], ["C", 0.5, 0.3333, 0.1228], ["C", 0.6667, 0.6667, 0.1228], ["C", 0.8333, 0.0, 0.1228], ["C", 0.6667, 0.1667, 0.1228], ["C", 0.8333, 0.5, 0.1228], ["C", 0.0, 0.8333, 0.1228], ["C", 0.0, 0.3333, 0.1228], ["Si", 0.1667, 0.6667, 0.1637], ["Si", 0.3333, 0.0, 0.1637], ["Si", 0.1667, 0.1667, 0.1637], ["Si", 0.3333, 0.5, 0.1637], ["Si", 0.5, 0.8333, 0.1637], ["Si", 0.5, 0.3333, 0.1637], ["Si", 0.6667, 0.6667, 0.1637], ["Si", 0.8333, 0.0, 0.1637], ["Si", 0.6667, 0.1667, 0.1637], ["Si", 0.8333, 0.5, 0.1637], ["Si", 0.0, 0.8333, 0.1637], ["Si", 0.0, 0.3333, 0.1637], ["C", 1.0, 0.5, 0.1772], ["C", 0.1667, 0.8333, 0.1772], ["C", 0.0, 0.0, 0.1772], ["C", 0.1667, 0.3333, 0.1772], ["C", 0.3333, 0.6667, 0.1772], ["C", 0.3333, 0.1667, 0.1772], ["C", 0.5, 0.5, 0.1772], ["C", 0.6667, 0.8333, 0.1772], ["C", 0.5, 1.0, 0.1772], ["C", 0.6667, 0.3333, 0.1772], ["C", 0.8333, 0.6667, 0.1772], ["C", 0.8333, 0.1667, 0.1772], ["Si", 1.0, 0.5, 0.2183], ["Si", 0.1667, 0.8333, 0.2183], ["Si", 0.0, 0.0, 0.2183], ["Si", 0.1667, 0.3333, 0.2183], ["Si", 0.3333, 0.6667, 0.2183], ["Si", 0.3333, 0.1667, 0.2183], ["Si", 0.5, 0.5, 0.2183], ["Si", 0.6667, 0.8333, 0.2183], ["Si", 0.5, 1.0, 0.2183], ["Si", 0.6667, 0.3333, 0.2183], ["Si", 0.8333, 0.6667, 0.2183], ["Si", 0.8333, 0.1667, 0.2183], ["C", 0.1667, 0.6667, 0.2319], ["C", 0.3333, 0.0, 0.2319], ["C", 0.1667, 0.1667, 0.2319], ["C", 0.3333, 0.5, 0.2319], ["C", 0.5, 0.8333, 0.2319], ["C", 0.5, 0.3333, 0.2319], ["C", 0.6667, 0.6667, 0.2319], ["C", 0.8333, 0.0, 0.2319], ["C", 0.6667, 0.1667, 0.2319], ["C", 0.8333, 0.5, 0.2319], ["C", 0.0, 0.8333, 0.2319], ["C", 0.0, 0.3333, 0.2319], ["H", 0.1667, 0.6667, 0.2551], ["H", 0.3333, 0.0, 0.2551], ["H", 0.1667, 0.1667, 0.2551], ["H", 0.3333, 0.5, 0.2551], ["H", 0.5, 0.8333, 0.2551], ["H", 0.5, 0.3333, 0.2551], ["H", 0.6667, 0.6667, 0.2551], ["H", 0.8333, 0.0, 0.2551], ["H", 0.6667, 0.1667, 0.2551], ["H", 0.8333, 0.5, 0.2551], ["H", 0.0, 0.8333, 0.2551], ["H", 0.0, 0.3333, 0.2551], ["In", 0.2915, 0.5478, 0.7188], ["In", 0.8797, 0.5541, 0.7204], ["In", 0.6825, 0.7979, 0.81], ["O", 0.3469, 0.1631, 0.9638], ["O", 0.1535, 0.3294, 0.965], ["In", 0.0899, 0.1519, 0.7047], ["Nb", 0.976, 0.9904, 0.8808], ["O", 0.1284, 0.1463, 0.9024], ["In", 0.3759, 0.0598, 0.659], ["O", 0.4865, 0.3275, 0.917], ["O", 0.5386, 0.4492, 0.6831], ["O", 0.536, 0.5887, 0.7925], ["O", 0.6338, 0.473, 0.8298], ["O", 0.9595, 0.4311, 0.7396], ["Nb", 0.6836, 0.5134, 0.7869], ["O", 0.1718, 0.8344, 0.9646], ["O", 0.9479, 0.9508, 0.6847], ["O", 0.6626, 0.8516, 0.6301], ["O", 0.3518, 0.8589, 0.6774], ["O", 0.2293, 0.4656, 0.6783], ["O", 0.5067, 0.0075, 0.9635], ["Nb", 0.9546, 0.2587, 0.7503], ["O", 0.4796, 0.7142, 0.8439], ["O", 0.3748, 0.0239, 0.9141], ["O", 0.8527, 0.1886, 0.6294], ["O", 0.7372, 0.1342, 0.7396], ["O", 0.3425, 0.1865, 0.6291], ["O", 0.477, 0.4796, 0.9646], ["O", 0.1672, 0.703, 0.7973], ["O", 0.4192, 0.0714, 0.8216], ["O", 0.5919, 0.9905, 0.8648], ["In", 0.0268, 0.3838, 0.6568], ["In", 0.7236, 0.1942, 0.6955], ["O", 0.0032, 0.5178, 0.6295], ["Nb", 0.4815, 0.8238, 0.6592], ["O", 0.3533, 0.3702, 0.8579], ["In", 0.1238, 0.6184, 0.872], ["In", 0.9904, 0.4589, 0.8146], ["O", 0.7741, 0.8537, 0.8537], ["In", 0.4135, 0.037, 0.8693], ["O", 0.6981, 0.7991, 0.7382], ["In", 0.0447, 0.7943, 0.8216], ["O", 0.5943, 0.6402, 0.8943], ["O", 0.1633, 0.3334, 0.6285], ["In", 0.3437, 0.3765, 0.6551], ["O", 0.5171, 0.1676, 0.6945], ["In", 0.7105, 0.4852, 0.6563], ["O", 0.8369, 0.716, 0.7945], ["O", 0.3955, 0.9901, 0.7656], ["O", 0.5768, 0.2549, 0.8694], ["In", 0.99, 0.8168, 0.9435], ["O", 0.6572, 0.8192, 0.9637], ["O", 0.173, 0.8659, 0.6322], ["In", 0.7051, 0.0046, 0.9387], ["In", 0.3628, 0.4721, 0.8197], ["In", 0.4454, 0.2942, 0.7156], ["O", 0.0174, 0.7651, 0.7362], ["In", 0.1073, 0.4679, 0.9359], ["O", 0.8363, 0.4179, 0.6837], ["In", 0.4948, 0.6327, 0.9354], ["O", 0.6489, 0.314, 0.9657], ["O", 0.2889, 0.1623, 0.7447], ["O", 0.0036, 0.3861, 0.8937], ["O", 0.6962, 0.5282, 0.7433], ["O", 0.1456, 0.3409, 0.7339], ["In", 0.3804, 0.8468, 0.8161], ["In", 0.2758, 0.2752, 0.9375], ["In", 0.6254, 0.2664, 0.8244], ["O", 0.9881, 0.4986, 0.9655], ["O", 0.4918, 0.9893, 0.6299], ["In", 0.9904, 0.8354, 0.6553], ["O", 0.7992, 0.6603, 0.6903], ["Nb", 0.3299, 0.13, 0.7817], ["O", 0.9663, 0.6018, 0.8442], ["O", 0.8375, 0.6685, 0.6295], ["O", 0.6594, 0.3193, 0.6288], ["In", 0.5601, 0.9275, 0.7501], ["O", 0.9895, 0.9982, 0.6282], ["O", 0.8148, 0.4491, 0.7904], ["O", 0.3322, 0.664, 0.9636], ["O", 0.805, 0.998, 0.8991], ["O", 0.1329, 0.9503, 0.7865], ["O", 0.8216, 0.6569, 0.9646], ["O", 0.8392, 0.1672, 0.9651], ["O", 0.1643, 0.6697, 0.9143], ["Nb", 0.6055, 0.8195, 0.8745], ["O", 0.9839, 0.1667, 0.8562], ["In", 0.9227, 0.8804, 0.7587], ["O", 0.6497, 0.9886, 0.6776], ["In", 0.8026, 0.1981, 0.8764], ["O", 0.6809, 0.1761, 0.9164], ["O", 0.5159, 0.8248, 0.9144], ["In", 0.2033, 0.7987, 0.7559], ["O", 0.0063, 0.9981, 0.9635], ["O", 0.8144, 0.2753, 0.8351], ["O", 0.9711, 0.8376, 0.9006], ["O", 0.2868, 0.4588, 0.9156], ["O", 0.5223, 0.7042, 0.6867], ["In", 0.5569, 0.4419, 0.8747], ["In", 0.3338, 0.8341, 0.9365], ["O", 0.5576, 0.8818, 0.7935], ["Nb", 0.6278, 0.6451, 0.7115], ["O", 0.0013, 0.2934, 0.7894], ["In", 0.1675, 0.3453, 0.8766], ["O", 0.1784, 0.4878, 0.8392], ["O", 0.3512, 0.7422, 0.7383], ["O", 0.5223, 0.298, 0.7833], ["O", 0.0618, 0.9723, 0.8456], ["O", 0.3594, 0.6862, 0.6296], ["O", 0.8613, 0.9759, 0.7928], ["O", 0.2529, 0.2447, 0.8025], ["O", 0.5172, 0.5075, 0.6286], ["O", 0.2611, 0.8298, 0.8539], ["In", 0.0346, 0.1294, 0.8146], ["O", 0.2732, 0.1899, 0.6835], ["In", 0.8388, 0.0217, 0.6557], ["Nb", 0.5351, 0.1991, 0.9344], ["O", 0.4538, 0.5003, 0.7302], ["O", 0.9719, 0.0813, 0.7422], ["O", 0.9356, 0.2107, 0.6865]]}, "structure_after_r2scan": {"lattice_angstrom": [[9.228, 5.328, 0.0], [-9.228, 5.328, 0.0], [0.0, 0.0, 46.14]], "sites_fractional": [["Si", 0.0009, 0.505, 0.5945], ["Si", 0.1701, 0.8405, 0.5953], ["Si", 0.9992, 0.0028, 0.5926], ["Si", 0.1659, 0.3342, 0.5927], ["Si", 0.3366, 0.6691, 0.5937], ["Si", 0.336, 0.172, 0.5934], ["Si", 0.5039, 0.5025, 0.5935], ["Si", 0.666, 0.8366, 0.594], ["Si", 0.5013, 0.9998, 0.5938], ["Si", 0.6648, 0.3309, 0.5939], ["Si", 0.834, 0.6677, 0.5934], ["Si", 0.8363, 0.1727, 0.5938], ["C", 0.1694, 0.6721, 0.5816], ["C", 0.3357, 0.0037, 0.5809], ["C", 0.1673, 0.1681, 0.5798], ["C", 0.3349, 0.5015, 0.5805], ["C", 0.5007, 0.8347, 0.5797], ["C", 0.5016, 0.3359, 0.5795], ["C", 0.6691, 0.671, 0.5806], ["C", 0.8328, 0.0032, 0.5802], ["C", 0.6671, 0.1664, 0.5804], ["C", 0.8325, 0.5007, 0.5806], ["C", 0.0015, 0.835, 0.5807], ["C", 0.0015, 0.3384, 0.58], ["Si", 0.1672, 0.6679, 0.54], ["Si", 0.3336, 0.0004, 0.5396], ["Si", 0.1669, 0.1669, 0.5392], ["Si", 0.3336, 0.5002, 0.5395], ["Si", 0.5002, 0.8336, 0.5392], ["Si", 0.5003, 0.3336, 0.5392], ["Si", 0.6671, 0.6674, 0.5395], ["Si", 0.8327, 0.0004, 0.5394], ["Si", 0.6666, 0.1663, 0.5395], ["Si", 0.8329, 0.4998, 0.5396], ["Si", 0.0004, 0.8332, 0.5395], ["Si", 0.0, 0.3343, 0.5394], ["C", 0.1667, 0.5, 0.5258], ["C", 0.3333, 0.8333, 0.5258], ["C", 0.1667, 1.0, 0.5258], ["C", 0.3333, 0.3333, 0.5258], ["C", 0.5, 0.6667, 0.5258], ["C", 0.5, 0.1667, 0.5258], ["C", 0.6667, 0.5, 0.5258], ["C", 0.8333, 0.8333, 0.5258], ["C", 0.6667, 1.0, 0.5258], ["C", 0.8333, 0.3333, 0.5258], ["C", 0.0, 0.6667, 0.5258], ["C", 0.0, 0.1667, 0.5258], ["Si", 0.1667, 0.5, 0.4848], ["Si", 0.3333, 0.8333, 0.4848], ["Si", 0.1667, 1.0, 0.4848], ["Si", 0.3333, 0.3333, 0.4848], ["Si", 0.5, 0.6667, 0.4848], ["Si", 0.5, 0.1667, 0.4848], ["Si", 0.6667, 0.5, 0.4848], ["Si", 0.8333, 0.8333, 0.4848], ["Si", 0.6667, 1.0, 0.4848], ["Si", 0.8333, 0.3333, 0.4848], ["Si", 0.0, 0.6667, 0.4848], ["Si", 0.0, 0.1667, 0.4848], ["C", 0.1667, 0.6667, 0.4711], ["C", 0.3333, 0.0, 0.4711], ["C", 0.1667, 0.1667, 0.4711], ["C", 0.3333, 0.5, 0.4711], ["C", 0.5, 0.8333, 0.4711], ["C", 0.5, 0.3333, 0.4711], ["C", 0.6667, 0.6667, 0.4711], ["C", 0.8333, 0.0, 0.4711], ["C", 0.6667, 0.1667, 0.4711], ["C", 0.8333, 0.5, 0.4711], ["C", 0.0, 0.8333, 0.4711], ["C", 0.0, 0.3333, 0.4711], ["Si", 0.1667, 0.6667, 0.4302], ["Si", 0.3333, 0.0, 0.4302], ["Si", 0.1667, 0.1667, 0.4302], ["Si", 0.3333, 0.5, 0.4302], ["Si", 0.5, 0.8333, 0.4302], ["Si", 0.5, 0.3333, 0.4302], ["Si", 0.6667, 0.6667, 0.4302], ["Si", 0.8333, 0.0, 0.4302], ["Si", 0.6667, 0.1667, 0.4302], ["Si", 0.8333, 0.5, 0.4302], ["Si", 0.0, 0.8333, 0.4302], ["Si", 0.0, 0.3333, 0.4302], ["C", 1.0, 0.5, 0.4167], ["C", 0.1667, 0.8333, 0.4167], ["C", 0.0, 0.0, 0.4167], ["C", 0.1667, 0.3333, 0.4167], ["C", 0.3333, 0.6667, 0.4167], ["C", 0.3333, 0.1667, 0.4167], ["C", 0.5, 0.5, 0.4167], ["C", 0.6667, 0.8333, 0.4167], ["C", 0.5, 1.0, 0.4167], ["C", 0.6667, 0.3333, 0.4167], ["C", 0.8333, 0.6667, 0.4167], ["C", 0.8333, 0.1667, 0.4167], ["Si", 1.0, 0.5, 0.3757], ["Si", 0.1667, 0.8333, 0.3757], ["Si", 0.0, 0.0, 0.3757], ["Si", 0.1667, 0.3333, 0.3757], ["Si", 0.3333, 0.6667, 0.3757], ["Si", 0.3333, 0.1667, 0.3757], ["Si", 0.5, 0.5, 0.3757], ["Si", 0.6667, 0.8333, 0.3757], ["Si", 0.5, 1.0, 0.3757], ["Si", 0.6667, 0.3333, 0.3757], ["Si", 0.8333, 0.6667, 0.3757], ["Si", 0.8333, 0.1667, 0.3757], ["C", 0.1667, 0.6667, 0.362], ["C", 0.3333, 0.0, 0.362], ["C", 0.1667, 0.1667, 0.362], ["C", 0.3333, 0.5, 0.362], ["C", 0.5, 0.8333, 0.362], ["C", 0.5, 0.3333, 0.362], ["C", 0.6667, 0.6667, 0.362], ["C", 0.8333, 0.0, 0.362], ["C", 0.6667, 0.1667, 0.362], ["C", 0.8333, 0.5, 0.362], ["C", 0.0, 0.8333, 0.362], ["C", 0.0, 0.3333, 0.362], ["H", 0.1667, 0.6667, 0.3388], ["H", 0.3333, 0.0, 0.3388], ["H", 0.1667, 0.1667, 0.3388], ["H", 0.3333, 0.5, 0.3388], ["H", 0.5, 0.8333, 0.3388], ["H", 0.5, 0.3333, 0.3388], ["H", 0.6667, 0.6667, 0.3388], ["H", 0.8333, 0.0, 0.3388], ["H", 0.6667, 0.1667, 0.3388], ["H", 0.8333, 0.5, 0.3388], ["H", 0.0, 0.8333, 0.3388], ["H", 0.0, 0.3333, 0.3388], ["Si", 0.9958, 0.4971, 0.0002], ["Si", 0.166, 0.83, 0.0009], ["Si", 0.9997, 0.9979, 0.9988], ["Si", 0.162, 0.3302, 0.0008], ["Si", 0.3311, 0.6628, 0.0002], ["Si", 0.3345, 0.163, 0.0002], ["Si", 0.4944, 0.4931, 0.0002], ["Si", 0.6652, 0.8275, 0.9999], ["Si", 0.5015, 0.9996, 0.0005], ["Si", 0.6652, 0.3298, 0.0013], ["Si", 0.8274, 0.6599, 0.9998], ["Si", 0.8348, 0.1655, 0.9999], ["C", 0.1657, 0.664, 0.0137], ["C", 0.3337, 0.9972, 0.0136], ["C", 0.167, 0.1644, 0.0129], ["C", 0.3303, 0.4971, 0.0138], ["C", 0.4991, 0.8311, 0.013], ["C", 0.4983, 0.3298, 0.0141], ["C", 0.662, 0.6611, 0.0135], ["C", 0.8323, 0.9962, 0.013], ["C", 0.6669, 0.1641, 0.014], ["C", 0.8302, 0.4967, 0.014], ["C", 0.9979, 0.8297, 0.0131], ["C", 0.9981, 0.3318, 0.0142], ["Si", 0.1665, 0.666, 0.0545], ["Si", 0.3336, 0.9997, 0.0547], ["Si", 0.1667, 0.1662, 0.0542], ["Si", 0.3327, 0.4997, 0.0546], ["Si", 0.4998, 0.833, 0.0544], ["Si", 0.4996, 0.3329, 0.0547], ["Si", 0.6657, 0.6656, 0.0544], ["Si", 0.8332, 0.9991, 0.0541], ["Si", 0.6668, 0.1661, 0.0547], ["Si", 0.8327, 0.4994, 0.0546], ["Si", 0.9993, 0.8326, 0.0542], ["Si", 0.9995, 0.3331, 0.0547], ["C", 0.1667, 0.5, 0.0681], ["C", 0.3333, 0.8333, 0.0681], ["C", 0.1667, 1.0, 0.0681], ["C", 0.3333, 0.3333, 0.0681], ["C", 0.5, 0.6667, 0.0681], ["C", 0.5, 0.1667, 0.0681], ["C", 0.6667, 0.5, 0.0681], ["C", 0.8333, 0.8333, 0.0681], ["C", 0.6667, 1.0, 0.0681], ["C", 0.8333, 0.3333, 0.0681], ["C", 0.0, 0.6667, 0.0681], ["C", 0.0, 0.1667, 0.0681], ["Si", 0.1667, 0.5, 0.1091], ["Si", 0.3333, 0.8333, 0.1091], ["Si", 0.1667, 1.0, 0.1091], ["Si", 0.3333, 0.3333, 0.1091], ["Si", 0.5, 0.6667, 0.1091], ["Si", 0.5, 0.1667, 0.1091], ["Si", 0.6667, 0.5, 0.1091], ["Si", 0.8333, 0.8333, 0.1091], ["Si", 0.6667, 1.0, 0.1091], ["Si", 0.8333, 0.3333, 0.1091], ["Si", 0.0, 0.6667, 0.1091], ["Si", 0.0, 0.1667, 0.1091], ["C", 0.1667, 0.6667, 0.1228], ["C", 0.3333, 0.0, 0.1228], ["C", 0.1667, 0.1667, 0.1228], ["C", 0.3333, 0.5, 0.1228], ["C", 0.5, 0.8333, 0.1228], ["C", 0.5, 0.3333, 0.1228], ["C", 0.6667, 0.6667, 0.1228], ["C", 0.8333, 0.0, 0.1228], ["C", 0.6667, 0.1667, 0.1228], ["C", 0.8333, 0.5, 0.1228], ["C", 0.0, 0.8333, 0.1228], ["C", 0.0, 0.3333, 0.1228], ["Si", 0.1667, 0.6667, 0.1637], ["Si", 0.3333, 0.0, 0.1637], ["Si", 0.1667, 0.1667, 0.1637], ["Si", 0.3333, 0.5, 0.1637], ["Si", 0.5, 0.8333, 0.1637], ["Si", 0.5, 0.3333, 0.1637], ["Si", 0.6667, 0.6667, 0.1637], ["Si", 0.8333, 0.0, 0.1637], ["Si", 0.6667, 0.1667, 0.1637], ["Si", 0.8333, 0.5, 0.1637], ["Si", 0.0, 0.8333, 0.1637], ["Si", 0.0, 0.3333, 0.1637], ["C", 1.0, 0.5, 0.1772], ["C", 0.1667, 0.8333, 0.1772], ["C", 0.0, 0.0, 0.1772], ["C", 0.1667, 0.3333, 0.1772], ["C", 0.3333, 0.6667, 0.1772], ["C", 0.3333, 0.1667, 0.1772], ["C", 0.5, 0.5, 0.1772], ["C", 0.6667, 0.8333, 0.1772], ["C", 0.5, 1.0, 0.1772], ["C", 0.6667, 0.3333, 0.1772], ["C", 0.8333, 0.6667, 0.1772], ["C", 0.8333, 0.1667, 0.1772], ["Si", 1.0, 0.5, 0.2183], ["Si", 0.1667, 0.8333, 0.2183], ["Si", 0.0, 0.0, 0.2183], ["Si", 0.1667, 0.3333, 0.2183], ["Si", 0.3333, 0.6667, 0.2183], ["Si", 0.3333, 0.1667, 0.2183], ["Si", 0.5, 0.5, 0.2183], ["Si", 0.6667, 0.8333, 0.2183], ["Si", 0.5, 1.0, 0.2183], ["Si", 0.6667, 0.3333, 0.2183], ["Si", 0.8333, 0.6667, 0.2183], ["Si", 0.8333, 0.1667, 0.2183], ["C", 0.1667, 0.6667, 0.2319], ["C", 0.3333, 0.0, 0.2319], ["C", 0.1667, 0.1667, 0.2319], ["C", 0.3333, 0.5, 0.2319], ["C", 0.5, 0.8333, 0.2319], ["C", 0.5, 0.3333, 0.2319], ["C", 0.6667, 0.6667, 0.2319], ["C", 0.8333, 0.0, 0.2319], ["C", 0.6667, 0.1667, 0.2319], ["C", 0.8333, 0.5, 0.2319], ["C", 0.0, 0.8333, 0.2319], ["C", 0.0, 0.3333, 0.2319], ["H", 0.1667, 0.6667, 0.2551], ["H", 0.3333, 0.0, 0.2551], ["H", 0.1667, 0.1667, 0.2551], ["H", 0.3333, 0.5, 0.2551], ["H", 0.5, 0.8333, 0.2551], ["H", 0.5, 0.3333, 0.2551], ["H", 0.6667, 0.6667, 0.2551], ["H", 0.8333, 0.0, 0.2551], ["H", 0.6667, 0.1667, 0.2551], ["H", 0.8333, 0.5, 0.2551], ["H", 0.0, 0.8333, 0.2551], ["H", 0.0, 0.3333, 0.2551], ["In", 0.2824, 0.5359, 0.7186], ["In", 0.8724, 0.5439, 0.721], ["In", 0.6773, 0.7909, 0.8108], ["O", 0.3475, 0.1597, 0.9642], ["O", 0.1523, 0.3266, 0.9652], ["In", 0.0823, 0.1438, 0.704], ["Nb", 0.9724, 0.9821, 0.8811], ["O", 0.1252, 0.1389, 0.9025], ["In", 0.3784, 0.0552, 0.6574], ["O", 0.4846, 0.3223, 0.9173], ["O", 0.5342, 0.4423, 0.6831], ["O", 0.5333, 0.5807, 0.7934], ["O", 0.6334, 0.4673, 0.8306], ["O", 0.9504, 0.4182, 0.7401], ["Nb", 0.6811, 0.5063, 0.7878], ["O", 0.1714, 0.8333, 0.9649], ["O", 0.9449, 0.9419, 0.6842], ["O", 0.6579, 0.8459, 0.6299], ["O", 0.3496, 0.8535, 0.6767], ["O", 0.2238, 0.4576, 0.678], ["O", 0.5062, 0.0063, 0.9637], ["Nb", 0.9466, 0.2466, 0.7508], ["O", 0.4776, 0.7119, 0.8441], ["O", 0.3718, 0.0189, 0.9146], ["O", 0.8501, 0.1843, 0.6293], ["O", 0.7313, 0.1225, 0.7394], ["O", 0.3393, 0.1827, 0.629], ["O", 0.475, 0.4751, 0.9649], ["O", 0.1653, 0.6964, 0.7975], ["O", 0.4149, 0.059, 0.8215], ["O", 0.5868, 0.9837, 0.8652], ["In", 0.0228, 0.3755, 0.6554], ["In", 0.7204, 0.1869, 0.6951], ["O", 0.0004, 0.5145, 0.6297], ["Nb", 0.4777, 0.8152, 0.6587], ["O", 0.3516, 0.3647, 0.8585], ["In", 0.118, 0.6102, 0.8729], ["In", 0.9855, 0.4476, 0.8153], ["O", 0.7713, 0.8476, 0.8544], ["In", 0.4075, 0.028, 0.8702], ["O", 0.6894, 0.791, 0.739], ["In", 0.0442, 0.7866, 0.822], ["O", 0.59, 0.6351, 0.8948], ["O", 0.1613, 0.3291, 0.6282], ["In", 0.3404, 0.3695, 0.6544], ["O", 0.5136, 0.1598, 0.6939], ["In", 0.7069, 0.4828, 0.6557], ["O", 0.8355, 0.7081, 0.7947], ["O", 0.3912, 0.9818, 0.765], ["O", 0.5669, 0.2464, 0.8693], ["In", 0.9887, 0.8143, 0.9446], ["O", 0.657, 0.8173, 0.9639], ["O", 0.176, 0.8649, 0.6316], ["In", 0.7058, 0.0033, 0.9396], ["In", 0.3577, 0.4596, 0.8198], ["In", 0.4402, 0.2844, 0.7149], ["O", 0.0113, 0.7546, 0.7371], ["In", 0.1063, 0.4636, 0.937], ["O", 0.828, 0.411, 0.6841], ["In", 0.4934, 0.6299, 0.9367], ["O", 0.6496, 0.3125, 0.9657], ["O", 0.2904, 0.1571, 0.7454], ["O", 0.0014, 0.3802, 0.8943], ["O", 0.6896, 0.5182, 0.7444], ["O", 0.1366, 0.3302, 0.7339], ["In", 0.3779, 0.8342, 0.8175], ["In", 0.273, 0.2695, 0.9383], ["In", 0.6198, 0.2568, 0.8252], ["O", 0.9877, 0.5001, 0.9655], ["O", 0.4922, 0.9846, 0.6295], ["In", 0.9961, 0.838, 0.6537], ["O", 0.7888, 0.6517, 0.6921], ["Nb", 0.3283, 0.1194, 0.782], ["O", 0.9627, 0.5926, 0.8445], ["O", 0.8367, 0.6679, 0.6298], ["O", 0.6554, 0.3148, 0.6289], ["In", 0.5566, 0.9136, 0.7496], ["O", 0.9882, 0.997, 0.628], ["O", 0.8115, 0.4403, 0.791], ["O", 0.3314, 0.661, 0.9638], ["O", 0.8016, 0.9929, 0.8994], ["O", 0.1286, 0.9449, 0.7871], ["O", 0.8176, 0.6546, 0.9647], ["O", 0.8415, 0.1692, 0.965], ["O", 0.1667, 0.6641, 0.9145], ["Nb", 0.6024, 0.8142, 0.8756], ["O", 0.9825, 0.1602, 0.8565], ["In", 0.916, 0.8708, 0.7589], ["O", 0.6465, 0.9811, 0.6775], ["In", 0.8015, 0.1906, 0.8773], ["O", 0.6783, 0.1722, 0.9164], ["O", 0.5146, 0.821, 0.9148], ["In", 0.1999, 0.7902, 0.756], ["O", 0.0072, 0.9982, 0.9634], ["O", 0.8092, 0.2668, 0.8361], ["O", 0.967, 0.831, 0.9013], ["O", 0.2847, 0.453, 0.9159], ["O", 0.5167, 0.6966, 0.6871], ["In", 0.554, 0.4359, 0.8757], ["In", 0.3315, 0.8307, 0.9375], ["O", 0.5512, 0.8714, 0.7931], ["Nb", 0.6198, 0.6354, 0.7118], ["O", 0.9955, 0.2828, 0.7899], ["In", 0.1654, 0.3384, 0.8773], ["O", 0.1765, 0.4813, 0.8394], ["O", 0.3453, 0.7305, 0.7384], ["O", 0.5194, 0.2898, 0.7846], ["O", 0.0583, 0.9633, 0.8459], ["O", 0.3568, 0.6803, 0.6293], ["O", 0.8558, 0.9674, 0.793], ["O", 0.249, 0.2357, 0.8029], ["O", 0.516, 0.5047, 0.6287], ["O", 0.2538, 0.8211, 0.8543], ["In", 0.0312, 0.1184, 0.815], ["O", 0.2679, 0.1849, 0.6836], ["In", 0.834, 0.0144, 0.655], ["Nb", 0.534, 0.1955, 0.9354], ["O", 0.4455, 0.4892, 0.7302], ["O", 0.9674, 0.0712, 0.742], ["O", 0.9314, 0.2037, 0.6859]]}, "definitions": "The barrier for holes is the channel's valence edge less the insulator's, and that for electrons is the insulator's conduction edge less the channel's. By our own rule, the glass's valence edge passes over one filled level for every 20 anions, which in oxides usually puts it 0.2 to 0.7 eV under the highest, and with nitrogen can put it further. Its conduction edge passes over up to as many empty levels that are spread over fewer than ten atoms.", "run_times": ["r²SCAN and HSE06 on the channel's crystal (8 atoms): 8 s on 16 vCPUs (Intel Xeon).", "melt, quench and vibrations of the glass with PET-MAD, 6 runs (108 atoms): 2,076 to 2,560 s each on 4 vCPUs (AMD EPYC).", "r²SCAN relaxation of the glass in the DFT code, 6 runs (108 atoms): 312 to 765 s each on 16 vCPUs (AMD EPYC, Intel Xeon).", "levels of the glass in the DFT code, once with HSE06 and twice with dielectric-dependent PBE0, 6 runs (108 atoms): 258 to 495 s each on 16 vCPUs (AMD EPYC).", "melt and quench of the insulator on the channel with PET-MAD, 10 runs (288 atoms): 1,340 to 3,153 s each on 16 vCPUs (AMD EPYC).", "r²SCAN relaxation of the stack in the DFT code, 10 runs (384 atoms): 210 to 680 s each on 16 vCPUs (AMD EPYC, Intel Xeon)."]}